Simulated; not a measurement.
{"formula": "KTl2OsCl8", "space_group": "P2/m", "property": "Bader charges", "method": {"name": "r²SCAN+rVV10, with Bader's analysis of the density", "program": "our DFT code", "known_error": "In our tests on over 100 crystals, our DFT code's and VASP's mean charges of an element differed by 0.01 e in the median, and by about 0.3 e at most, in perchlorates, where our DFT code's match a calculation with all the electrons."}, "notes": ["Sites are numbered by element in the order of the structure's list, and are given only where an element's atoms differ by 0.05 e or more.", "A Bader charge is not an oxidation state: in a salt it's usually smaller, and in an alloy it also counts how the atoms share the space.", "Our own script averages the atoms' charges, and gives any maximum of the density on a bond between two like atoms of a non-metal or metalloid to those atoms.", "The values leave out spin–orbit coupling.", "The remaining notes are on the crystal's structure and ground state.", "The ground state's two gaps alone don't show whether spin–orbit coupling has inverted the bands.", "Without a U, the gap in r²SCAN+rVV10 of a compound with moments on an open d shell can be several times too narrow.", "The magnetic orders were compared without spin–orbit coupling, which is strong on Os, and can change which is lowest.", "r²SCAN+rVV10 can choose the wrong magnetic order, or give one to a crystal that really has none."], "caution": "The crystal's structure or ground state is in some doubt; see the notes after the results.", "values": {"mean_charges_e": {"K": 0.88, "Tl": 0.79, "Os": 1.63, "Cl": -0.51}, "charges_of_unlike_sites_e": {"Cl1": -0.68, "Cl2": -0.42, "Cl3": -0.47}, "mean_basin_volumes_Å3": {"K": 22.3, "Tl": 30.2, "Os": 13.2, "Cl": 30.3}}, "structure": {"cell": {"a": 5.707, "b": 8.965, "c": 7.44, "beta": 114.78}, "sites": [["K", "1a", 0, 0, 0], ["Tl", "2k", 0, 0.2413, 0.5], ["Os", "1b", 0, 0.5, 0], ["Cl", "2m", 0.3165, 0, 0.7323], ["Cl", "2n", 0.2295, 0.5, 0.8106], ["Cl", "4o", 0.2647, 0.3157, 0.2051]], "relaxed_in": "r²SCAN+rVV10", "starting_structure": "a calculated one from the Alexandria database"}, "ground_state": {"method": "r²SCAN+rVV10", "program": "our DFT code", "energy_above_hull_meV_per_atom": 91, "magnetic_order": "antiferromagnetic"}, "notes_on_the_results": {"notes": ["The basins leave out 2% of the cell, where the density is under 0.001 electrons per bohr³.", "The remaining notes are on the crystal's structure and ground state.", "The crystal's strongest bonds, judged by their lengths, formed layers before its relaxation, and now form a three-dimensional network."]}, "run_times": {"this_property": ["Our DFT code, r²SCAN+rVV10 single point with Bader charges (24 atoms, 75 k-points, spin-polarised): 73 s on 16 vCPUs (Intel Xeon)."]}}